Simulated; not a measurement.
{"formula": "Tl2S", "space_group": "R3", "property": "the gap in a hybrid whose exact exchange follows the crystal's screening at every distance", "method": {"name": "a range-separated dielectric-dependent hybrid, starting from the crystal as relaxed in r²SCAN+rVV10", "program": "dft", "run_in": "DD-RSH-CAM with spin–orbit coupling", "in_general": "DD-RSH-CAM (Chen et al., 2018, Phys. Rev. Materials 2, 073803) has full exact exchange at short range, and at long range a share 1/ε∞, by r²SCAN. Elements beyond Ni bring spin–orbit coupling, except beside some lanthanides. Zero-point motion is omitted. On 37 semiconductors without O or Cu, at measured cells, its mean error was 0.16 eV, and plain HSE06's 0.22. Many oxides' gaps are 0.5 to 1 eV too wide. The DFT code gives the permittivity, the screening and the levels. Our own scripts fit the range, and find the band edges, taking levels between the k-mesh's points from a like hybrid of shorter range."}, "values": {"band_gap_by_DD-RSH-CAM_in_eV": 1.17, "excess_of_the_least_direct_gap_over_the_band_gap_by_DD-RSH-CAM_in_eV": 0.14, "electronic_permittivity_by_r²SCAN": 11.91, "inverse_range_of_the_screening_in_Å⁻¹": 1.16}, "structure": {"cell": {"a": 12.185, "c": 18.175}, "sites": [["Tl", "9b", 0.0758, 0.8754, 0], ["Tl", "9b", 0.0918, 0.5611, 0.9788], ["Tl", "9b", 0.0926, 0.5666, 0.3093], ["Tl", "9b", 0.197, 0.4231, 0.8488], ["Tl", "9b", 0.202, 0.0775, 0.8268], ["Tl", "9b", 0.2041, 0.0809, 0.4933], ["S", "3a", 0, 0, 0.1147], ["S", "3a", 0, 0, 0.3818], ["S", "3a", 0, 0, 0.7142], ["S", "9b", 0.0021, 0.6601, 0.1021], ["S", "9b", 0.0074, 0.3413, 0.7239]], "relaxed_in": "r²SCAN+rVV10", "starting_structure": "a measured one from the Crystallography Open Database"}, "notes_on_the_results": {"notes": ["The DFT code calculated the crystal as relaxed in r²SCAN+rVV10, with no atom moved, and made its orbitals self-consistent in the dielectric-dependent hybrid DD-RSH-CAM. Here its share of exact exchange falls from 100% at short range to 8.4% at long range, and the rest is PBE's. The share is half way down when two electrons are 0.41 Å apart.", "The share at long range is the inverse of the electronic permittivity, which by perturbation theory in r²SCAN is 11.9, the mean of the principal values 11.7, 11.7 and 12.3.", "The inverse range, μ = 1.16 Å⁻¹, is fitted to the screening, as calculated at 1766 wavevectors in the random-phase approximation on r²SCAN's bands.", "Band gap in DD-RSH-CAM, with spin–orbit coupling: 1.17 eV, indirect, from Γ to a point near k = (0.38, 0.15, 0.54). The least direct gap is 1.31 eV, at Γ. Without the coupling the band gap is 1.31 eV. The change that the coupling makes was found on a coarser k-mesh. Here k is in the reciprocal axes of the conventional cell."]}, "run_times": {"this_calculation": ["r²SCAN DFPT permittivity and Born charges with their ground state (27 atoms, 32 k-points, further k-points of its own for the field's response): 2.0 min on 16 vCPUs (AMD EPYC).", "RPA@r²SCAN dielectric matrix at one q-point with its ground state (27 atoms, 1 k-point, 3,250 empty bands, 100 eV screening cutoff): 2.3 min on 16 vCPUs (AMD EPYC).", "DD-RSH-CAM single point (27 atoms, 3×3×3 k-mesh): 2.1 min on 32 vCPUs (AMD EPYC).", "DD-RSH-CAM single point (27 atoms, 9 k-points): 2.6 min on 16 vCPUs (AMD EPYC).", "DD-RSH-CAM's screened stand-in single point with band energies (27 atoms, 3×3×3 k-mesh, bands at 4 k-points): 3.6 min on 32 vCPUs (AMD EPYC).", "DD-RSH-CAM's screened stand-in single point with band energies (27 atoms, 9 k-points, bands at 4 k-points): 9.1 min on 16 vCPUs (Intel Xeon).", "r²SCAN+SOC single point with band energies (27 atoms, 3×3×3 k-mesh, with a search for the band edges over many further k-points): 25 s on 16 vCPUs (AMD EPYC).", "DD-RSH-CAM+SOC single point (27 atoms, 9 k-points): 7.6 min on 32 vCPUs (AMD EPYC).", "DD-RSH-CAM's screened stand-in+SOC single point with band energies (27 atoms, 9 k-points, bands at 2 k-points): 49 min on 8 vCPUs (AMD EPYC).", "Together these used 18 vCPU-hours."]}}